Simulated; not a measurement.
{"formula": "MnSeO4·5H2O", "space_group": "P-1", "property": "Bader charges", "method": {"name": "r²SCAN+U+rVV10 (U = 1.7 eV on Mn), with Bader's analysis of the density", "program": "our DFT code", "known_error": "In our tests on over 100 crystals, our DFT code's and VASP's mean charges of an element differed by 0.01 e in the median, and by about 0.3 e at most, in perchlorates, where our DFT code's match a calculation with all the electrons."}, "notes": ["Sites are numbered by element in the order of the structure's list, and are given only where an element's atoms differ by 0.05 e or more.", "A Bader charge is not an oxidation state: in a salt it's usually smaller, and in an alloy it also counts how the atoms share the space.", "Our own script averages the atoms' charges, and gives any maximum of the density on a bond between two like atoms of a non-metal or metalloid to those atoms.", "The remaining notes are on the crystal's structure and ground state.", "In our tests on oxides of divalent Mn or Ni, the gap in r²SCAN with a U was mostly too narrow, by up to 1.8 eV.", "r²SCAN+U+rVV10 can choose the wrong magnetic order, or give one to a crystal that really has none."], "caution": "The crystal's structure or ground state is in some doubt; see the notes after the results.", "structure": {"cell": {"a": 6.235, "b": 6.333, "c": 10.614, "alpha": 76.39, "beta": 82.23, "gamma": 70.71}, "sites": [["Mn", "1a", 0, 0, 0], ["Mn", "1g", 0, 0.5, 0.5], ["H", "2i", 0.103, 0.3219, 0.0973], ["H", "2i", 0.1304, 0.1481, 0.7102], ["H", "2i", 0.1656, 0.6207, 0.8774], ["H", "2i", 0.2231, 0.8012, 0.5112], ["H", "2i", 0.2526, 0.6203, 0.6442], ["H", "2i", 0.2621, 0.9362, 0.2977], ["H", "2i", 0.2955, 0.1089, 0.3702], ["H", "2i", 0.3592, 0.1518, 0.6301], ["H", "2i", 0.3599, 0.1739, 0.8678], ["H", "2i", 0.447, 0.901, 0.8911], ["Se", "2i", 0.3573, 0.5244, 0.211], ["O", "2i", 0.0275, 0.7285, 0.9088], ["O", "2i", 0.1491, 0.7033, 0.5752], ["O", "2i", 0.174, 0.7841, 0.1757], ["O", "2i", 0.1947, 0.1879, 0.6229], ["O", "2i", 0.2918, 0.4038, 0.3604], ["O", "2i", 0.3146, 0.0354, 0.8986], ["O", "2i", 0.3402, 0.9462, 0.3685], ["O", "2i", 0.3538, 0.367, 0.1092], ["O", "2i", 0.3866, 0.4498, 0.7933]], "relaxed_in": "r²SCAN+U+rVV10 (U = 1.7 eV on Mn)", "starting_structure": "a measured one from the Crystallography Open Database"}, "values": {"mean_charges_e": {"Mn": 1.63, "H": 0.64, "Se": 2.97, "O": -1.22}, "charges_of_unlike_sites_e": {"O1": -1.3, "O2": -1.28, "O3": -1.17, "O4": -1.27, "O5": -1.16, "O6": -1.29, "O7": -1.23, "O8": -1.12, "O9": -1.14}, "mean_basin_volumes_Å3": {"Mn": 10.0, "H": 1.8, "Se": 8.5, "O": 17.2}}, "ground_state": {"method": "r²SCAN+U+rVV10", "program": "our DFT code", "energy_above_hull_meV_per_atom": 14, "magnetic_order": "ferromagnetic", "kind_of_order_is_decided_in_this_method": false}, "notes_on_the_results": {"notes": ["The remaining notes are on the crystal's structure and ground state.", "The magnetic order is undecided, since the lowest states are too close to rank with confidence.", "The gap depends on the order: in r²SCAN+U+rVV10 and on the same k-points, another state, with opposed spins and no net moment, has a gap that is 0.08 eV wider."]}, "run_times": {"this_property": ["Our DFT code, r²SCAN+U+rVV10 single point with Bader charges (42 atoms, 108 k-points, spin-polarised): 70 s on 16 vCPUs (AMD EPYC)."]}}